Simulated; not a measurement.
{"material": "TiSi on 4H-SiC(000-1)", "family": "contacts to silicon carbide", "design": {"semiconductor": "4H-SiC", "face": "(000-1)", "contact": "TiSi"}, "name": "TiSi on 4H-SiC(000-1)", "semiconductor": "4H-SiC", "semiconductor_face": "(000-1)", "contact": "TiSi", "contact_structure": "FeB type", "contact_space_group": "Pnma", "spin": "none, so any magnetic order is left out", "terminating_element": null, "segregated_element": null, "method": "Periodic cells of alternating semiconductor and contact, each with two interfaces and its own orientation of the contact, which takes the strain. The learned potential PET-MAD chose each cell's endings and arrangement. Our DFT code then relaxed all but the semiconductor's middle in r²SCAN (PAW, 480 eV). A barrier joins r²SCAN's Fermi level to the bulk's HSE06 band edges through the electrostatic potential in that middle, with spin–orbit coupling in the valence edge. It is the named face's, and the interface energy is the mean of that face's and the opposite one's. The interface energy is against the bulk semiconductor and the strained contact, whose strain energy is the learned potential's, at the chemical potentials given, which are in the middle of any range that is left free, and against the pure element for any added atoms. That with no reservoir has each cell at the potentials that favour it least, of those that the two crystals allow. A relaxation has settled once its forces are under 0.12 eV/Å and the next step promises under 0.03 eV, or once they are under 0.35 eV/Å and two steps have gained under 0.03 eV.", "check_against_measurements": {"summary": "This method failed its comparison with measurements on such contacts. Against 8 published barriers of cleanly laid or reacted contacts on bare 6H-SiC, it was 0.39 eV off (root mean square), and 0.18 eV too high on average. Seven more, on oxygen-covered 3C-SiC, were 0.71 eV too low. Over all 15, the difference between two contacts was 0.51 eV off, which is worse than the 0.41 eV of predicting none, and had the right sign in only 12 of 23 pairs that differ by 0.2 eV or more. Most compounds, and interface energies, are unchecked. The calculated gaps are 0.11 to 0.14 eV under the measured ones in Hara's thesis (Kyoto University). So these values are this method's, and aren't known to be a real contact's.", "properties": {}}, "notes": ["with one cell, the barrier is that of the arrangement found, and another search could give a different one", "on this polar face the barrier is rough, as the potential's slope in the semiconductor's middle is followed in a straight line to the face", "every interface is clean and at 0 K; the search lets the outer 3 to 4 Å of each crystal mix, which for a reactive metal can take up most or all of the contact, as that may be only 11 Å thick", "the search is short and can miss the lowest arrangement, and the barriers have no image lowering or band bending", "the k-mesh is shifted to leave out the zone's centre, so states at a band's very edge aren't sampled; a negative barrier means that the Fermi level lies in the band, and its size is rough", "VASP supplied the band edges' small steps from the k-mesh to the true extrema, and the spin–orbit shift", "the search could add or remove outer atoms, so the element that meets the contact needn't be the one that usually ends this face"], "electron_barrier_eV": 1.24, "hole_barrier_eV": 1.89, "hse06_band_gap_eV": 3.14, "interface_energy_J_per_m2": 1.87, "interface_energy_with_no_reservoir_J_per_m2": 1.87, "values_are": "means over the cells", "cells_without_a_result": 0, "barrier_standard_error_eV": 0.27, "barrier_standard_error_is": "from the 0.27 eV by which such a contact's cells usually scatter", "chemical_potentials_against_the_elements_eV": {"Si": -0.36, "C": -0.36, "Ti": -1.25}, "cells": [{"contact_face": "(010)", "contact_strains_percent": [6.8, -5.5], "area_angstrom2": 32.8, "formula": "C36Si52Ti16", "electron_barrier_eV": 1.24, "hole_barrier_eV": 1.89, "interface_energy_J_per_m2": 1.87, "rough_electron_barrier_at_the_opposite_face_eV": 1.22, "k_mesh": [6, 4, 1], "largest_force_eV_per_angstrom": 0.096, "relaxation_settled": true, "thickest_mixed_layer_angstrom": 0.0, "contact_atoms": 32, "contact_atoms_over_3.6_angstrom_from_the_semiconductors": 24, "structure_from_the_learned_potential": {"lattice_angstrom": [[4.614, 2.664, 0.0], [-3.076, 5.327, 0.0], [1.992, 1.096, 37.623]], "species": ["Ti", "Ti", "Si", "Si", "Ti", "Si", "Si", "Ti", "Si", "Si", "Si", "Si", "C", "C", "C", "C", "Si", "Si", "Si", "Si", "C", "C", "C", "C", "Si", "Si", "Si", "Si", "C", "C", "C", "C", "Si", "Si", "Si", "Si", "C", "C", "C", "C", "Si", "Si", "Si", "Si", "C", "C", "C", "C", "Si", "Si", "Si", "Si", "C", "C", "C", "C", "Si", "Si", "Si", "Si", "C", "C", "C", "C", "Si", "Si", "Si", "Si", "C", "C", "C", "C", "Si", "Si", "Si", "Si", "C", "C", "C", "C", "Ti", "Si", "Si", "Ti", "Si", "Si", "Ti", "Ti", "Ti", "Ti", "Si", "Si", "Ti", "Si", "Si", "Ti", "Ti", "Ti", "Si", "Si", "Ti", "Si", "Si", "Ti"], "cartesian_positions_angstrom": [[-0.113, 3.073, -14.462], [-0.495, 6.42, -14.449], [1.89, 5.07, -14.426], [4.443, 3.057, -14.423], [2.241, 6.807, -12.666], [0.282, 4.79, -12.614], [0.908, 1.643, -12.568], [2.828, 3.611, -12.494], [-1.538, 2.717, -10.449], [0.027, 0.046, -10.425], [1.497, 2.622, -10.363], [0.004, 5.292, -10.338], [3.06, 3.57, -9.869], [1.53, 6.244, -9.794], [-0.005, 3.524, -9.718], [-1.518, 6.198, -9.712], [3.071, 3.562, -7.912], [1.542, 6.233, -7.881], [-0.002, 3.545, -7.849], [-1.531, 6.208, -7.844], [1.542, 4.448, -7.273], [3.079, 1.792, -7.265], [-0.006, 1.765, -7.257], [-1.536, 4.435, -7.236], [0.002, 7.112, -5.356], [-0.005, 1.773, -5.353], [1.541, 4.443, -5.359], [-1.538, 4.439, -5.344], [1.536, 6.217, -4.725], [1.539, 0.891, -4.728], [3.074, 3.555, -4.723], [0.003, 3.551, -4.728], [1.538, 6.215, -2.832], [1.538, 0.888, -2.832], [3.076, 3.552, -2.832], [0.0, 3.552, -2.832], [3.076, 5.327, -2.209], [0.0, 5.327, -2.209], [0.0, 0.0, -2.209], [1.538, 2.664, -2.209], [3.076, 5.327, -0.315], [0.0, 5.327, -0.315], [0.0, 0.0, -0.315], [1.538, 2.664, -0.315], [1.538, 6.215, 0.315], [1.538, 0.888, 0.315], [3.076, 3.552, 0.315], [0.0, 3.552, 0.315], [1.538, 6.215, 2.203], [1.538, 0.888, 2.203], [3.076, 3.552, 2.203], [0.0, 3.552, 2.203], [0.0, 7.103, 2.826], [0.0, 1.776, 2.826], [1.538, 4.44, 2.826], [-1.538, 4.44, 2.826], [0.001, 7.102, 4.72], [-0.0, 1.777, 4.721], [1.538, 4.438, 4.719], [-1.538, 4.439, 4.721], [1.538, 6.212, 5.354], [1.538, 0.888, 5.354], [3.075, 3.55, 5.355], [-0.001, 3.552, 5.357], [1.542, 0.889, 7.238], [3.072, 3.551, 7.24], [1.538, 6.202, 7.241], [-0.005, 3.554, 7.244], [-3.075, 5.318, 7.848], [1.532, 2.666, 7.869], [-1.534, 2.656, 7.876], [-0.003, 5.329, 7.878], [1.526, 7.975, 9.717], [1.547, 2.658, 9.764], [-1.509, 2.662, 9.781], [0.01, 5.355, 9.784], [1.512, 0.878, 10.396], [0.032, 3.592, 10.416], [3.099, 3.519, 10.422], [1.554, 6.191, 10.428], [1.938, 4.247, 12.155], [1.786, 1.376, 12.248], [-0.624, 3.555, 12.255], [1.462, 7.465, 12.292], [2.81, 2.704, 14.068], [2.328, 5.908, 14.09], [0.09, 1.959, 14.1], [-0.302, 5.291, 14.114], [1.873, 4.171, 15.926], [1.5, 7.506, 15.895], [-0.734, 3.526, 15.91], [1.832, 1.465, 15.908], [0.087, 1.959, 17.729], [2.839, 2.68, 17.729], [2.317, 5.943, 17.729], [-0.298, 5.291, 17.726], [1.88, 4.175, 19.542], [1.507, 7.51, 19.545], [-0.731, 3.534, 19.544], [1.833, 1.458, 19.544], [0.08, 1.953, 21.347], [2.832, 2.678, 21.359], [2.321, 5.941, 21.366], [-0.299, 5.291, 21.371]]}, "structure_relaxed_in_r2scan": {"lattice_angstrom": [[4.614, 2.664, 0.0], [-3.076, 5.327, 0.0], [1.859, 0.892, 37.742]], "species": ["Ti", "Ti", "Si", "Si", "Ti", "Si", "Si", "Ti", "Si", "Si", "Si", "Si", "C", "C", "C", "C", "Si", "Si", "Si", "Si", "C", "C", "C", "C", "Si", "Si", "Si", "Si", "C", "C", "C", "C", "Si", "Si", "Si", "Si", "C", "C", "C", "C", "Si", "Si", "Si", "Si", "C", "C", "C", "C", "Si", "Si", "Si", "Si", "C", "C", "C", "C", "Si", "Si", "Si", "Si", "C", "C", "C", "C", "Si", "Si", "Si", "Si", "C", "C", "C", "C", "Si", "Si", "Si", "Si", "C", "C", "C", "C", "Ti", "Si", "Si", "Ti", "Si", "Si", "Ti", "Ti", "Ti", "Ti", "Si", "Si", "Ti", "Si", "Si", "Ti", "Ti", "Ti", "Si", "Si", "Ti", "Si", "Si", "Ti"], "cartesian_positions_angstrom": [[0.012, 3.278, -14.536], [-0.33, 6.619, -14.499], [2.049, 5.199, -14.504], [4.574, 3.248, -14.498], [2.483, 7.008, -12.815], [0.49, 5.01, -12.646], [1.0, 1.843, -12.657], [2.964, 3.745, -12.515], [-1.593, 2.726, -10.449], [-0.01, -0.056, -10.456], [1.458, 2.582, -10.384], [-0.01, 5.26, -10.343], [3.031, 3.538, -9.899], [1.486, 6.193, -9.71], [-0.031, 3.498, -9.72], [-1.56, 6.154, -9.736], [3.049, 3.536, -7.922], [1.513, 6.2, -7.849], [-0.024, 3.516, -7.854], [-1.558, 6.179, -7.858], [1.52, 4.412, -7.256], [3.047, 1.768, -7.257], [-0.03, 1.738, -7.256], [-1.556, 4.411, -7.229], [-0.015, 7.099, -5.356], [-0.018, 1.755, -5.355], [1.53, 4.422, -5.355], [-1.549, 4.424, -5.344], [1.524, 6.204, -4.724], [1.528, 0.878, -4.724], [3.066, 3.541, -4.717], [-0.007, 3.536, -4.724], [1.538, 6.215, -2.832], [1.538, 0.888, -2.832], [3.076, 3.552, -2.832], [0.0, 3.552, -2.832], [3.076, 5.327, -2.209], [0.0, 5.327, -2.209], [0.0, 0.0, -2.209], [1.538, 2.664, -2.209], [3.076, 5.327, -0.315], [0.0, 5.327, -0.315], [0.0, 0.0, -0.315], [1.538, 2.664, -0.315], [1.538, 6.215, 0.315], [1.538, 0.888, 0.315], [3.076, 3.552, 0.315], [0.0, 3.552, 0.315], [1.538, 6.215, 2.203], [1.538, 0.888, 2.203], [3.076, 3.552, 2.203], [0.0, 3.552, 2.203], [0.0, 7.103, 2.826], [0.0, 1.776, 2.826], [1.538, 4.44, 2.826], [-1.538, 4.44, 2.826], [-0.0, 7.11, 4.719], [-0.002, 1.784, 4.719], [1.536, 4.446, 4.719], [-1.54, 4.447, 4.719], [1.537, 6.222, 5.354], [1.537, 0.898, 5.352], [3.075, 3.56, 5.352], [-0.002, 3.562, 5.351], [1.538, 0.905, 7.237], [3.071, 3.568, 7.238], [1.535, 6.223, 7.243], [-0.007, 3.572, 7.238], [-3.076, 5.341, 7.854], [1.528, 2.686, 7.86], [-1.535, 2.677, 7.863], [-0.006, 5.347, 7.872], [1.523, 8.014, 9.734], [1.539, 2.684, 9.754], [-1.527, 2.685, 9.764], [0.006, 5.376, 9.781], [1.524, 0.919, 10.389], [0.004, 3.604, 10.409], [3.077, 3.554, 10.401], [1.55, 6.224, 10.413], [1.993, 4.21, 12.199], [1.794, 1.311, 12.256], [-0.594, 3.517, 12.261], [1.452, 7.387, 12.326], [2.814, 2.666, 14.084], [2.365, 5.892, 14.108], [0.112, 1.916, 14.111], [-0.264, 5.252, 14.119], [1.894, 4.157, 15.933], [1.506, 7.486, 15.905], [-0.707, 3.494, 15.936], [1.848, 1.427, 15.93], [0.103, 1.924, 17.754], [2.85, 2.668, 17.755], [2.33, 5.924, 17.754], [-0.269, 5.261, 17.748], [1.886, 4.165, 19.587], [1.522, 7.502, 19.582], [-0.711, 3.511, 19.581], [1.858, 1.422, 19.58], [0.094, 1.911, 21.375], [2.845, 2.666, 21.406], [2.336, 5.929, 21.406], [-0.281, 5.256, 21.446]]}}], "run_times": ["structure search with the learned potential PET-MAD, 2 runs (104 to 217 atoms): 344 to 876 s each on 16 vCPUs (Intel Xeon).", "r²SCAN relaxation in our DFT code (104 atoms): 112 s on 16 vCPUs (Intel Xeon).", "r²SCAN single point in our DFT code (104 atoms): 192 s on 16 vCPUs (AMD EPYC)."]}